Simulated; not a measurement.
{"formula": "GaAl2P3", "space_group": "Cc", "property": "lattice thermal conductivity", "of": {"temperature_K": 300}, "method": {"name": "the phonons' Boltzmann equation with three-phonon, four-phonon and isotope scattering, and wave-like tunnelling between branches, on forces from r²SCAN", "program": "The DFT code, phono3py 4.13 and FourPhonon 1.3, with our own scripts for the force constants", "known_error": "In our test of r²SCAN near 300 K on 44 crystals that are bonded in three dimensions, it lay typically 13% above single crystals' measured values and 50% above polycrystals', and one in ten was off by a factor of 2."}, "notes": ["Ga and Al are ordered here on sites with like surroundings, over which a real sample may mix them at random. The conductivity is the ordered model's. Scattering by disorder is left out, so the disordered alloy's may be several times lower, above all where it mixes unlike masses.", "The conductivity is a mean over directions, for the perfect lattice as it is at 0 K, whether or not that survives to this temperature.", "The force constants were fitted to the forces in 142 randomly displaced supercells, with Born charges found by perturbation theory with r²SCAN.", "The strongest bonds set the cubic forces' share, which says little of a loosely held atom.", "The carriers' medians are weighted by the heat that each mode carries, and that of the free path needn't be the product of the other two. These medians follow whichever modes still carry the heat, so more scattering can raise them.", "Branches are counted from the lowest at each wavevector.", "The phonons' mesh has 810 wavevectors, and a listed mode's share of the heat is that of all its equivalent wavevectors together. The modes nearest Γ also stand for the longer waves that the mesh misses, so their shares, and those of the lowest frequencies, depend on the mesh.", "The grains' walls are taken to scatter every phonon. The values by axis within one grain have the bulk crystal's tunnelling.", "This cell is nearly made up of copies of a smaller one, whose branches it folds together, so tunnelling's share isn't settled. In our test, on structures that a learned potential relaxed and with its forces, practically pure MgO, Si and AlN in cells of 16 to 64 atoms got 11 to 25% less conductivity than in their own cells, and up to 22% of it counted as tunnelling, against under 1%.", "An element's sites are numbered in the order in which the structure lists them.", "Wavevectors q are in the reciprocal axes of the conventional cell.", "The remaining notes are on the crystal's structure and ground state.", "The gap in r²SCAN is typically 20 to 30% too narrow, by our tests."], "structure": {"cell": {"a": 6.702, "b": 11.606, "c": 6.701, "beta": 109.48}, "sites": [["Ga", "4a", 0, 0.083, 0], ["Al", "4a", 0.0002, 0.2499, 0.5001], ["Al", "4a", 0.4996, 0.0834, 0.5], ["P", "4a", 0.3749, 0.4168, 0.1252], ["P", "4a", 0.3752, 0.2503, 0.6251], ["P", "4a", 0.3749, 0.0834, 0.125]], "relaxed_in": "r²SCAN", "starting_structure": "a calculated one from the Alexandria database"}, "values": {"conductivity_W_per_m_K": 38, "conductivity_by_axis_W_per_m_K": {"a": 38, "b": 35, "c": 40}, "isotopically_pure_conductivity_W_per_m_K": 39, "conductivity_in_100_nm_grains_W_per_m_K": 12, "conductivity_by_axis_within_one_100_nm_grain_W_per_m_K": {"a": 12, "b": 10, "c": 13}, "frequency_below_which_heat_is_carried_in_100_nm_grains_cm-1": {"50%": 103, "90%": 219}, "percent_of_heat_by_the_lowest_three_branches_in_100_nm_grains": 51, "lattice_thermal_diffusivity_mm2_per_s": 22, "isochoric_heat_capacity_MJ_per_m3_K": 1.69, "heat_carriers": {"median_free_path_nm": 370, "median_speed_km_per_s": 3.9, "median_lifetime_ps": 89, "percent_of_heat_capacity_that_carries_half_the_heat": 0.63}, "frequency_below_which_heat_is_carried_cm-1": {"50%": 60, "90%": 160}, "percent_of_heat_by_frequency_cm-1": {"0 to 20": 2, "20 to 40": 22, "40 to 60": 26, "60 to 80": 16, "80 to 100": 14, "100 to 120": 5, "120 to 140": 3, "140 to 160": 3, "160 to 180": 3, "180 to 200": 2, "over 200": 5}, "percent_of_heat_by_branch": {"1": 36, "2": 24, "3": 20, "4": 2, "5": 2, "6": 1, "7 to 36": 14}, "modes_that_carry_the_most_heat": [{"branch": 3, "at": "q = (0, 1/5, 0)", "equivalent_wavevectors": 2, "frequency_cm-1": 43, "speed_km_per_s": 7.3, "lifetime_ps": 230, "percent_of_heat": 2.5}, {"branch": 1, "at": "q = (1/9, 1/5, 0)", "equivalent_wavevectors": 4, "frequency_cm-1": 32, "speed_km_per_s": 4.4, "lifetime_ps": 370, "percent_of_heat": 2.4}, {"branch": 1, "at": "q = (0, 1/5, 1/9)", "equivalent_wavevectors": 4, "frequency_cm-1": 32, "speed_km_per_s": 4.3, "lifetime_ps": 350, "percent_of_heat": 2.2}, {"branch": 1, "at": "q = (0, 1/5, 0)", "equivalent_wavevectors": 2, "frequency_cm-1": 19, "speed_km_per_s": 3.4, "lifetime_ps": 830, "percent_of_heat": 2.0}, {"branch": 3, "at": "q = (1/9, 0, −1/9)", "equivalent_wavevectors": 2, "frequency_cm-1": 47, "speed_km_per_s": 6.8, "lifetime_ps": 210, "percent_of_heat": 2.0}, {"branch": 2, "at": "q = (0, 0, 1/9)", "equivalent_wavevectors": 2, "frequency_cm-1": 23, "speed_km_per_s": 3.9, "lifetime_ps": 590, "percent_of_heat": 1.8}, {"branch": 3, "at": "q = (0, 0, 1/9)", "equivalent_wavevectors": 2, "frequency_cm-1": 47, "speed_km_per_s": 7.7, "lifetime_ps": 150, "percent_of_heat": 1.8}, {"branch": 2, "at": "q = (1/9, 0, 0)", "equivalent_wavevectors": 2, "frequency_cm-1": 23, "speed_km_per_s": 4.0, "lifetime_ps": 550, "percent_of_heat": 1.8}], "heat_capacity_weighted_anharmonic_linewidth_percent_of_frequency": 0.4, "cubic_forces_at_classical_thermal_displacements_percent_of_harmonic": 16, "four_phonon_percent_of_heat_carrying_phonons_scattering": 5, "tunnelling_percent_of_conductivity": null}, "ground_state": {"method": "r²SCAN", "program": "dft", "energy_above_hull_meV_per_atom": 3, "magnetic_order": "none"}, "notes_on_the_results": {"notes": ["The conductivity would be 5% higher without four-phonon scattering, and 1% lower in the relaxation-time approximation.", "Our own correction for the longest sound waves, which phono3py's mesh samples poorly, gives 15% of the conductivity.", "By the fitted force constants, the lowest optical mode at Γ is 96 cm⁻¹, moving the atoms mostly along a, with 52% of its kinetic energy on Ga, 33% on P (16% on P3) and 15% on Al; and the lowest mode of the waves that double the cell, at q = (0, 0, 1/2), is 80 cm⁻¹, moving the atoms mostly along b, with 43% of its kinetic energy on Ga, 37% on P (14% on P2 and 12% on P1) and 20% on Al (10% on Al2).", "A separate calculation of its harmonic spectrum, by frozen waves, found no imaginary mode at its own wavevectors."]}, "run_times": {"this_property": ["Drawing of randomly displaced supercells: 2 s on 4 vCPUs (Intel Xeon).", "r²SCAN single point, 120 runs: from 9 s (36 atoms, 2×2×2 k-mesh) to 75 s (60 atoms, 9 k-points) on 4 vCPUs, summing to 46 min.", "r²SCAN single point, 26 runs: from 4 s (36 atoms, 12 k-points) to 13 s (48 atoms, 9 k-points) on 16 vCPUs, summing to 3.2 min.", "r²SCAN DFPT permittivity and Born charges with their ground state (12 atoms, 4×4×4 k-mesh, 6×6×6 k-mesh for the density and further k-points of its own for the field's response): 3.5 min on 4 vCPUs (Intel Xeon 6975P-C).", "phono3py and FourPhonon, phonon Boltzmann transport with three-phonon scattering and randomly sampled four-phonon processes, after a fit of force constants to given forces (12 atoms, 810 three-phonon q-points): 12 min on 16 vCPUs (AMD EPYC).", "Together these used 7.4 vCPU-hours."]}}